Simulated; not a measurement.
{"formula": "Ca3Ag2In7", "space_group": "R-3m", "property": "plasma frequency and Fermi velocity", "method": {"name": "r²SCAN", "program": "The DFT code and BoltzTraP2 26.3.1", "known_error": "In our tests on 28 metals, its plasma frequencies missed the measured ones by 13% in the median and were mostly too high, most of all in the magnets Fe and FeSn, at 1.7 and 2.6 times the measured."}, "notes": ["BoltzTraP2 interpolated the bands from 4336 irreducible k-points. The sums over the Fermi surface are at 300 K, without spin–orbit coupling. The plasma frequency is Drude's, unscreened. All electrons are taken to have one mean free path λ, which isn't calculated. Correlations that make electrons heavier are left out."], "structure": {"cell": {"a": 6.085, "c": 28.318}, "sites": [["Ca", "3a", 0, 0, 0], ["Ca", "6c", 0, 0, 0.1425], ["Ag", "6c", 0, 0, 0.3361], ["In", "3b", 0, 0, 0.5], ["In", "18h", 0.1625, 0.8375, 0.2529]], "relaxed_in": "r²SCAN", "starting_structure": "a calculated one from the Alexandria database"}, "values": {"plasma_frequency_eV": 5.24, "rms_fermi_velocity_1e5_m_per_s": 8.32, "resistivity_times_mean_free_path_1e-16_ohm_m2": 15.8, "lowest_plasma_frequency_eV": 3.9, "highest_plasma_frequency_eV": 5.8, "resistivity_times_mean_free_path_along_best_axis_1e-16_ohm_m2": 13.4, "resistivity_times_mean_free_path_along_worst_axis_1e-16_ohm_m2": 24.9}, "ground_state": {"method": "r²SCAN", "program": "dft", "energy_above_hull_meV_per_atom": 95, "magnetic_order": "none"}, "notes_on_the_results": {"notes": ["The plasma frequency is 5.80 eV in the ab plane and 3.90 along c, with a root mean square of 5.24. On their own k-mesh, these sums have 0.38 states per eV and atom at the Fermi level.", "The resistivity times λ is 13.4 × 10⁻¹⁶ Ω m² in the ab plane and 24.9 along c, with a harmonic mean of 15.8."]}, "run_times": {"this_property": ["r²SCAN single point with band energies, 13 runs (12 atoms, 196 k-points): from 7 s (bands at 35 k-points) to 87 s (bands at 1,445 k-points) on 16 vCPUs, summing to 7.5 min.", "BoltzTraP2, band interpolation and Boltzmann transport, 5 runs (12 atoms): from 7 s (5 bands, 35 irreducible k-points) to 20 s (6 bands, 1,513 irreducible k-points) on 4 vCPUs (Intel Xeon), summing to 58 s.", "BoltzTraP2, band interpolation and Boltzmann transport (12 atoms, 6 bands, 4,336 irreducible k-points): 77 s on 32 vCPUs (Intel Xeon).", "Together these used 2.7 vCPU-hours."]}}